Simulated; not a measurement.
{"formula": "La2Fe3Ni", "space_group": "R-3m", "property": "electric field gradients and quadrupole couplings", "method": {"name": "r²SCAN", "program": "our DFT code", "known_error": "In our tests on 74 crystals, none a known magnet or with a U, 83 quadrupole couplings lay typically 10% from the measured ones, but small ones can be far off, and in four salts with nearly degenerate d orbitals Fe's Mössbauer splittings were mostly 1.6 to 3 times too large."}, "notes": ["The gradients are for atoms at rest. Vzz is the tensor's principal value of largest size. A coupling is the size of eQVzz/h, for the isotope's tabulated quadrupole moment Q (Stone, IAEA, INDC(NDS)-0833, 2021).", "The gradient at Ni is less sure than the known error says. In our repeats of gradients over 0.3 × 10²¹ V/m² that passed our other checks, our DFT code's and VASP's sizes differed by over a quarter at 17 of 48 sites of Ni and 12 of 44 of Ir, against 4% of all others.", "The gradients are those of the magnetic state, whose order, uneven filling of the orbitals or slight distortion can give a site a gradient or an asymmetry that the structure's symmetry forbids. Where it makes a site's atoms differ, the largest is given. An NQR line leaves out the hyperfine field of that order, which would split it.", "The remaining notes are on the crystal's structure and ground state.", "r²SCAN puts the magnetic metals Cr, Fe and Co too low in energy beside many of their compounds, so one that has been made can seem unstable, most of all where that element is among its competing phases.", "r²SCAN can give a metal moments that are too large, or that the real one lacks, and can choose the wrong order."], "caution": "Some of these results are doubtful; see the notes after them.", "values": {"sites": {"La": {"Vzz_1e21_V_per_m2": -9.27, "asymmetry": 0.0, "Vzz_axis": "along c (towards a neighbouring La)", "isotope": "139La", "quadrupole_coupling_size_MHz": 46.2, "highest_NQR_line_MHz": 9.9}, "Ni": {"Vzz_1e21_V_per_m2": -1.81, "asymmetry": 0.0, "isotope": "61Ni", "quadrupole_coupling_size_MHz": 7.1, "highest_NQR_line_MHz": 3.55}, "Fe": {"Vzz_1e21_V_per_m2": -7.45, "asymmetry": 0.34}}}, "structure": {"cell": {"a": 5.193, "c": 13.714}, "sites": [["La", "6c", 0, 0, 0.3763], ["Ni", "3a", 0, 0, 0], ["Fe", "9d", 0.5, 0, 0.5]], "relaxed_in": "r²SCAN", "starting_structure": "a guess, made by putting other elements into a known structure and scaling its cell"}, "ground_state": {"method": "r²SCAN", "program": "our DFT code", "energy_above_hull_meV_per_atom": 238, "magnetic_order": "antiferromagnetic"}, "notes_on_the_results": {"notes": ["At Ni and Fe, a coarser mesh of k-points may change the gradient by up to a quarter, or by 0.04 × 10²¹ V/m² where it is small."]}, "run_times": {"this_property": ["Our DFT code, r²SCAN single point with electric field gradients, 2 runs (12 atoms, spin-polarised): 30 s (500 k-points) and 39 s (864 k-points) on 16 vCPUs (AMD EPYC)."]}}